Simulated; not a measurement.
{"step": "TiF3* → TiF2* + F*", "face": "C54-TiSi₂(111)", "about": "Part of a network of reactions for the thermal atomic layer deposition of TiSi2 on itself. The slab was cut from the crystal at rev-vdW-DF2's lattice (a = 4.805, b = 8.267, c = 8.541 Å), and is 6.9 Å thick, with its lowest 42% of atoms held and Si outermost. In rev-vdW-DF2 it had the lowest surface energy of 26 endings of 9 low-index faces that aren't polar, each in its smallest cell, at chemical potentials midway between those of the film's equilibria with its two neighbouring solids. In rev-vdW-DF2's tests of this slab with Cl, CO and an adatom, a finer k-mesh than the energies' moved an energy of adsorption by up to 0.01 eV (1.1%), a wider cell (where the site was the same) by 0.006 eV (0.5%), and more held layers by 0.04 eV (3.5%), where the percentages are of those energies' mean size. The film is taken to be this form of the crystal, though it may grow in another, or be amorphous.", "method": "Plane-wave PAW DFT in our DFT code. rev-vdW-DF2 made the structures and vibrations, from starts that learned potentials proposed, and r²SCAN+rVV10, optB88-vdW and RPBE are single points on those structures. optB88-vdW is close kin to rev-vdW-DF2, so their agreement shows little, and RPBE has no dispersion, so it binds large fragments too weakly. A star marks what is adsorbed. Each fragment is alone in its cell on a clean face, where a film that grows is crowded and rough. Energies are electronic, with no zero-point energy unless they say so. The slab is Ti24Si48, with its lowest 30 atoms held, in a cell of 1.36 nm² by 22.5 Å, with a dipole correction. Its k-mesh is 2×2 shifted for structures and 3×3 for energies, which are extrapolated from a Gaussian smearing of 0.2 eV. Each energy had a search for lower electronic states. rev-vdW-DF2's also tested for a magnet, and the other methods have spin only where it found one. Wavenumbers are with the slab held still, so by the reduced mass the stretch of a bond to one of its atoms is too low, by up to about half where that atom is much the lighter. Reactants and products are each at their lowest found, and apart, from runs that aren't among those timed here. Atoms count as bonded within 1.22 times the sum of their covalent radii plus 0.1 Å, and hollows of different stacking aren't told apart.", "search": "The learned potential PET-MAD began 18 scans and 40 guesses with the bonds half made, and refined the lowest, which it also tried at 24 other places. Another learned potential climbed from 32 copies of the lowest tops. DFT tried 3 of the lowest paths, and a lower one may exist. Moves between sites and conformers are taken to be faster than the step. One calculator jumped between all these structures, which is the likely cause of any warning on its trajectory's energy.", "known_errors": ["Against 15 barriers of small molecules on Ru, Rh, Ir and NiAl, derived from measurements (three are those of functionals that match molecular beams, one of them RPBE), the mean absolute error was 0.41 eV (46% of the mean size) in rev-vdW-DF2, 0.50 (55%) in r²SCAN+rVV10, 0.35 (39%) in optB88-vdW and 0.16 (18%) in RPBE. On average rev-vdW-DF2 put the 7 from the gas 0.56 eV (77%) too low, the 5 splittings on the surface 0.29 eV (31%) too low and the 3 recombinations 0.28 eV (22%) too high. In rev-vdW-DF2, 29 differences between them of over 0.2 eV (0.87 on average) were 58% off, and 86% had the right sign. So rev-vdW-DF2 missed our pass mark (0.2 eV and 25%, with differences under 50% off and 85% right in sign). RPBE met it. Trends between faces are barely tested. No measured case had a halogen, a precursor or a large ligand, or was on Mo or a silicide.", "In all 26 whole reactions that were checked against tabulated enthalpies (of metal halides, carbonyls and RuO₄), all four methods put the way from the gaseous precursor to the film too far uphill, by a mean 1.6 to 1.9 eV a molecule (47% to 57% of the mean size). Their spread doesn't show this error, and how it's shared among the steps is unknown.", "A random 162 steps were searched again on PET-MAD alone, about three times as hard and from another seed. In rev-vdW-DF2 its top was over 0.1 eV lower (about 14% of a typical barrier) in 24, and that much higher in 11. Only 10 of the lower ones were converged saddles that lead to the products, and those were at most 0.5 eV lower.", "As a test of the program alone, VASP made r²SCAN+rVV10 single points on the same structures for 1099 steps of smaller fragments without spin. Its barriers differed from our DFT code's by a mean 0.004 eV (0.6% of their mean size), and by at most 0.03."], "outcome": "The top is a saddle that was converged on DFT's forces, with a negative curvature along its mode. DFT relaxations from its two sides gave the structures before and after it. Those could stop at 0.05 eV/Å, so either may be a shelf and no true minimum.", "top_above_the_reactants_eV": {"rev-vdW-DF2": 0.59, "r²SCAN+rVV10": 0.6, "optB88-vdW": 0.61, "RPBE": 0.61, "range": "0.02 eV, 3% of their mean size (0.02 eV without RPBE)"}, "reaction_energy_eV": {"rev-vdW-DF2": 0.31, "r²SCAN+rVV10": 0.32, "optB88-vdW": 0.34, "RPBE": 0.28, "range": "0.06 eV, 19% of their mean size (0.03 eV without RPBE)", "signs": "agree"}, "rates": {"about": "By transition-state theory, at kT/h over the highest in free energy of the top and the two sides, with no tunnelling, diffusion or count of equivalent paths. Where two fragments meet, a constant is per site, and is to be multiplied by both coverages. The adsorbate's atoms vibrate harmonically on a rigid slab, with imaginary modes and those under 50 cm⁻¹ raised to that, which understates the entropy of what is loosely bound.", "°C": [200, 300, 400], "forward": {"rev-vdW-DF2_zero_point_change_to_the_top_eV": -0.02, "rev-vdW-DF2_prefactor_over_the_top_at_300_°C_per_s": "1.6e+12", "log10_rate_constant_per_s": {"rev-vdW-DF2": [6.1, 7.2, 8.0], "r²SCAN+rVV10": [6.0, 7.1, 7.9], "optB88-vdW": [5.8, 7.0, 7.8], "RPBE": [5.8, 7.0, 7.8], "range": [0.3, 0.2, 0.2], "range_without_RPBE": [0.3, 0.2, 0.2]}}, "backward": {"rev-vdW-DF2_zero_point_change_to_the_top_eV": -0.01, "rev-vdW-DF2_prefactor_over_the_top_at_300_°C_per_s": "2.2e+12", "log10_rate_constant_per_s": {"rev-vdW-DF2": [9.5, 10.0, 10.4], "r²SCAN+rVV10": [9.4, 10.0, 10.3], "optB88-vdW": [9.5, 10.0, 10.4], "RPBE": [8.8, 9.4, 9.9], "range": [0.7, 0.6, 0.5], "range_without_RPBE": [0.1, 0.0, 0.1]}}}, "in_rev-vdW-DF2": {"apart": {"TiF3*": "Ti to 2 Si and 1 Ti", "TiF2*": "Ti to 4 Si and 1 Ti", "F*": "F to 1 Si"}, "along_the_path": {"before": {"eV_against_the_top_on_the_structures_mesh": -0.2, "parting_Ti1–F4_Å": 1.95, "bonded": "Ti to 2 Si; F to 1 Si"}, "top": {"eV_against_the_top_on_the_structures_mesh": 0.0, "parting_Ti1–F4_Å": 2.9, "bonded": "Ti to 4 Si and 1 Ti; F to 1 Si"}, "after": {"eV_against_the_top_on_the_structures_mesh": -0.04, "parting_Ti1–F4_Å": 3.53, "bonded": "Ti to 4 Si and 1 Ti; F to 1 Si"}}, "at_the_top": {"bonds_to_the_slab_Å": {"Ti1–Si(s)": [2.66, 2.89, 2.93, 3.02], "Ti1–Ti(s)": [2.9], "F4–Si(s)": [1.66]}, "own_bonds_Å": {"Ti1–F2": 1.79, "Ti1–F3": 1.79}, "bader_charge_e": -0.46, "bader_charges_e": {"Ti1": 1.68, "F2": -0.63, "F3": -0.64, "F4": -0.87}, "work_function_eV": {"clean": 4.68, "with_it": 5.24}, "d_band_centre_of_the_bonded_atoms_when_clean_eV": 1.04, "largest_move_of_a_slab_atom_Å": 0.32, "wavenumbers_cm-1": "38 60 72 93 108 120 136 169 207 562 643 680", "structure_Å": "Ti1 0.00 0.00 1.09; F2 -1.17 -0.88 2.12; F3 1.20 0.84 2.12; F4 -2.02 1.91 1.91; Ti(s) -0.18 0.27 -1.79; Si(s) 1.65 1.84 -0.65; Si(s) -1.15 -1.98 -0.74; Si(s) -2.04 1.87 0.26; Si(s) 1.17 -2.17 0.08"}}, "doubts": ["Some of these results are doubtful; see the notes after them."], "notes_on_the_results": {"doubts": ["On a rigid slab the saddle has no imaginary mode, so its lowest one is left out of the rates."]}, "run_times": ["a search for a fragment's poses with the learned potential PET-MAD (76 atoms): 480 s on 16 vCPUs (AMD EPYC).", "a search for a step's saddles with the learned potential PET-MAD (76 atoms): 605 s on 16 vCPUs (AMD EPYC).", "rev-vdW-DF2 search for a saddle and its ends in our DFT code, with the learned potential PET-MAD choosing the steps (76 atoms): 792 s on 16 vCPUs (AMD EPYC).", "rev-vdW-DF2 relaxation of a slab in our DFT code (72 atoms): 25 s on 16 vCPUs (AMD EPYC).", "rev-vdW-DF2 single point on a slab in our DFT code, with a search for lower electronic states, 3 runs (72 to 76 atoms): 15 to 250 s each on 16 vCPUs (AMD EPYC).", "r²SCAN+rVV10 single point on a slab in our DFT code, with a search for lower electronic states, 2 runs (72 to 76 atoms): 68 to 116 s each on 16 vCPUs (AMD EPYC).", "optB88-vdW single point on a slab in our DFT code, with a search for lower electronic states, 2 runs (72 to 76 atoms): 23 to 50 s each on 16 vCPUs (AMD EPYC).", "RPBE single point on a slab in our DFT code, with a search for lower electronic states, 2 runs (72 to 76 atoms): 31 to 35 s each on 16 vCPUs (AMD EPYC).", "searches for saddles and their ends with a learned potential, and not DFT (76 atoms): 16 s on one shared H100.", "rev-vdW-DF2 force constants of an adsorbate by finite differences in our DFT code (76 atoms): 251 s on 16 vCPUs (AMD EPYC)."]}